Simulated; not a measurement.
{"formula": "Ba2ScNpO6", "space_group": "Fm-3m", "property": "electric field gradients and quadrupole couplings", "method": {"name": "r²SCAN+U (U = 1 eV on Np)", "program": "dft", "known_error": "In our tests on 74 crystals, none a known magnet or with a U, 83 quadrupole couplings lay typically 10% from the measured ones, but small ones can be far off, and in four salts with nearly degenerate d orbitals Fe's Mössbauer splittings were mostly 1.6 to 3 times too large."}, "notes": ["The gradients are for atoms at rest. Vzz is the tensor's principal value of largest size. A coupling is the size of eQVzz/h, for the isotope's tabulated quadrupole moment Q (Stone, IAEA, INDC(NDS)-0833, 2021).", "Spin–orbit coupling is left out, which can move the gradients at and beside Np. In our tests it moved some heavy elements' by next to nothing, and Bi's in Bi₂Se₃ by over half.", "The gradients are those of the magnetic state, whose order, uneven filling of the orbitals or slight distortion can give a site a gradient or an asymmetry that the structure's symmetry forbids. Where it makes a site's atoms differ, the largest is given. An NQR line leaves out the hyperfine field of that order, which would split it.", "The remaining notes are on the crystal's structure and ground state.", "The ground state's moments on neptunium are the spins alone, without the orbital moments that spin–orbit coupling brings. The real moments on neptunium, and their order, may be quite different, or they may vanish.", "With spin–orbit coupling a gap in r²SCAN+U is usually too narrow, so it needn't be nearer the real one than the gap without.", "r²SCAN+U can choose the wrong magnetic order, or give one to a crystal that really has none."], "caution": "Some of these results are doubtful; see the notes after them.", "structure": {"cell": {"a": 8.491}, "sites": [["Ba", "8c", 0.25, 0.25, 0.25], ["Sc", "4a", 0, 0, 0], ["Np", "4b", 0.5, 0.5, 0.5], ["O", "24e", 0.2483, 0, 0]], "relaxed_in": "r²SCAN+U (U = 1 eV on Np)", "starting_structure": "a guess, made by putting other elements into another crystal's structure, and relaxing or resizing it with learned potentials"}, "values": {"sites": {"Ba": {"Vzz_1e21_V_per_m2": 0.59, "asymmetry": 0.0, "isotope": "137Ba", "quadrupole_coupling_size_MHz": 3.36, "highest_NQR_line_MHz": 1.68}, "Sc": {"Vzz_1e21_V_per_m2": 0.153, "asymmetry": 0.0, "isotope": "45Sc", "quadrupole_coupling_size_MHz": 0.811, "highest_NQR_line_MHz": 0.174}, "Np": {"Vzz_1e21_V_per_m2": null}, "O": {"Vzz_1e21_V_per_m2": 0.52, "asymmetry": 0.82, "Vzz_axis": "along ⟨111⟩", "isotope": "17O", "quadrupole_coupling_size_MHz": 0.323, "highest_NQR_line_MHz": 0.088}}}, "ground_state": {"method": "r²SCAN+U", "program": "dft", "energy_above_hull_meV_per_atom": 0, "magnetic_order": "antiferromagnetic"}, "notes_on_the_results": {"notes": ["In 10²¹ V/m², Vzz comes out as +8.27 (asymmetry 0.00) at Np. That isn't given as a value, since the f shell may be partly filled, and this calculation can't be relied on for which of its orbitals are filled.", "By Löwdin's projections, O's p orbital along the axis of Vzz holds 1.62 electrons, and the two across it 1.64 each on average. These counts move charge from anions to cations, so they compare only between sites with like neighbours, and to about 0.03 electron. In our tests an imbalance of under 0.2 electron followed the gradient poorly.", "Where the asymmetry is near 1, Vzz's sign and axis say little.", "The remaining notes are on the crystal's structure and ground state.", "An order of the f orbitals strains the crystal by up to 0.4% and shifts atoms by up to 0.01 Å, which is averaged out in the structure that is given.", "The electrons with a U may settle in several states, and this is the lowest that a search found in this cell."]}, "run_times": {"this_property": ["r²SCAN+U single point with electric field gradients (20 atoms, 200 k-points, spin-polarised): 27 s on 16 vCPUs (Intel Xeon).", "r²SCAN+U single point (20 atoms, 200 k-points, spin-polarised): 46 s on 16 vCPUs (Intel Xeon).", "Together these used 19 vCPU-minutes."]}}